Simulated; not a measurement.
{"formula": "NbVGaC", "space_group": "P6_3mc", "property": "electric field gradients and quadrupole couplings", "method": {"name": "r²SCAN", "program": "dft", "known_error": "In our tests on 74 crystals, 83 quadrupole couplings of various elements lay typically 10% from the measured ones, and within 25% four times in five, though small ones can be far off."}, "notes": ["The gradients are for atoms at rest. Vzz is the tensor's principal value of largest size. A coupling is the size of eQVzz/h, for the isotope's tabulated quadrupole moment Q (Stone, IAEA, INDC(NDS)-0833, 2021)."], "caution": "Some of these results are doubtful; see the notes after them.", "values": {"sites": {"Nb": {"Vzz_1e21_V_per_m2": 4.99, "asymmetry": 0.0, "isotope": "93Nb", "quadrupole_coupling_size_MHz": 38.6, "highest_NQR_line_MHz": 6.43}, "V": {"Vzz_1e21_V_per_m2": 0.35, "asymmetry": 0.0, "isotope": "51V", "quadrupole_coupling_size_MHz": 0.436, "highest_NQR_line_MHz": 0.093}, "Ga": {"Vzz_1e21_V_per_m2": -13.2, "asymmetry": 0.0, "Vzz_axis": "along c", "isotope": "69Ga", "quadrupole_coupling_size_MHz": 54.7, "highest_NQR_line_MHz": 27.3}, "C": {"Vzz_1e21_V_per_m2": 0.16, "asymmetry": 0.0}}}, "structure": {"cell": {"a": 3.036, "c": 13.187}, "sites": [["Nb", "2b", "1/3", "2/3", 0], ["V", "2b", "1/3", "2/3", 0.3244], ["Ga", "2b", "1/3", "2/3", 0.6685], ["C", "2a", 0, 0, 0.4016]], "relaxed_in": "r²SCAN", "starting_structure": "a calculated one from the Open Quantum Materials Database"}, "ground_state": {"method": "r²SCAN", "program": "dft", "energy_above_hull_meV_per_atom": 30, "magnetic_order": "none"}, "notes_on_the_results": {"notes": ["By Löwdin's projections, Ga's p orbital along the axis of Vzz holds 0.99 electrons, and the two across it 0.65 each on average. These counts move charge from anions to cations, so they compare only between sites with like neighbours, and to about 0.03 electron. In our tests such counts followed large changes of a gradient, but not always those of about 10%.", "At Nb, V and C, a coarser mesh of k-points may change the gradient by up to a quarter, or by 0.04 × 10²¹ V/m² where it is small."]}, "run_times": {"this_property": ["r²SCAN single point with electric field gradients (8 atoms, 5,103 k-points): 13 s on 16 vCPUs (AMD EPYC).", "r²SCAN single point with electric field gradients (8 atoms, 2,205 k-points): 55 s on 4 vCPUs (Intel Xeon).", "r²SCAN single point (8 atoms, 1,024 k-points): 48 s on 4 vCPUs (Intel Xeon).", "Together these used 10 vCPU-minutes."]}}